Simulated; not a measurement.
{"formula": "Mg2Ti3O8", "space_group": "P6_3mc", "property": "point defect", "of": {"defect": "Al on Mg's site", "site": ["Mg", "2b", "1/3", "2/3", 0.3931]}, "method": {"name": "r²SCAN supercell at one k-point, searched from several starting structures in PBEsol, corrected for its size, and set against HSE06's band edges", "program": "VASP 6.6.1, with our DFT code for the band edges and the permittivity, and pydefect 0.10.1 for the correction"}, "notes": ["Charges from +1 to −1 were calculated, in a supercell of 78 atoms whose images lie 10.2 Å apart. There, at one mean-value k-point, away from Γ, VASP relaxed eleven defect structures with PBEsol, and then, with r²SCAN, the best at each charge that the defect held. A relaxation stops, often at its first step in the second functional, once it is predicted to gain under 4 meV more in the first or 8 meV in the second, and that gain is counted. One that runs out of steps may have up to 50 meV left. The size correction (after Kumagai and Oba) uses a static permittivity of 8 to 83 by axis. Of two sites it is on the one that is lowest at a charge of +1, by 0.05 eV in PBEsol. Its other charges were started only there, and on another site its levels may differ.", "Only the nearest neighbours are listed, so longer bonds may be left out. In such a compound of Ti, HSE06's gap may be too wide as well as too narrow, and the levels' depths err with it. The edges' error also passes into the formation energies of charged states, and of those with a shallow or localised carrier.", "The remaining notes are on the crystal's structure and ground state.", "In a wide-gap oxide of Ti, V, Nb, Ta, Mo or W, the gap in r²SCAN is typically 0 to 15% below the measured edge of absorption, by our tests."], "caution": "Some of these results are doubtful; see the notes after them.", "values": {"host_band_gap_eV": 4.39, "stable_charges": [1], "further_charges_may_be_stable": true, "transition_levels": [], "formation_energy_with_fermi_level_at_valence_band_top_eV": {"+1": -3.9}, "formation_energy_with_fermi_level_in_mid_gap_eV": -1.7, "growth_for_these_energies": {"favours_the_defect": "most", "chemical_potentials_from_elements_at_0_K_eV": {"Al": -2.52, "Mg": -2.37}, "in_equilibrium_with": ["the phases into which the crystal would decompose, in its place", "solid MgTi₂O₅ from the Materials Project", "solid MgTiO₃ from the Materials Project", "solid MgAl₂O₄ from the Materials Project", "solid Mg₁₁Ti₂₅O₆₀ from the Materials Project"]}}, "structure": {"cell": {"a": 5.915, "c": 9.341}, "sites": [["Mg", "2b", "1/3", "2/3", 0], ["Mg", "2b", "1/3", "2/3", 0.3931], ["Ti", "6c", 0.1628, 0.8372, 0.6726], ["O", "2a", 0, 0, 0.0649], ["O", "2b", "1/3", "2/3", 0.7856], ["O", "6c", 0.1634, 0.8366, 0.2713], ["O", "6c", 0.4811, 0.5189, 0.5503]], "relaxed_in": "r²SCAN", "starting_structure": "a calculated one from the Materials Project"}, "ground_state": {"method": "r²SCAN", "program": "our DFT code", "energy_above_hull_meV_per_atom": 48, "magnetic_order": "none"}, "notes_on_the_results": {"notes": ["Aligned by the mean electrostatic potential, HSE06's valence-band top lies 0.69 eV below r²SCAN's, and its conduction-band bottom 0.55 eV above r²SCAN's, whose gap is 3.15 eV with the supercell's settings. Unless it is said below, a deep level stays put while those edges move, so its depth changes by that edge's shift.", "It isn't known whether the defect can turn negative.", "At a charge of +1, it has 6 O at 1.96 Å, where Mg had 6 O at 2.08 to 2.11 Å. At a charge of 0 the defect has the localised electron. 52% of its orbital is on one Ti, with 24% on another Ti nearby. The first Ti's 6 bonds to O, of 1.91 to 2.03 Å, change by between −0.01 and +0.10 Å.", "These energies put the crystal 48 meV per atom above its competing phases of other formulas, so it is taken as level with them, which narrows the chemical potentials' range or fixes them.", "The following capture's numbers are only for information, and aren't settled, since the energy of one of its two charges isn't. At a charge of 0 the defect can capture a hole from the valence-band top, which frees 3.82 eV. The atoms then move, by 1.1 amu^½ Å in mass-weighted distance, and give 0.82 eV to phonons, so the emission peaks at 3.01 eV. Of that relaxation, 0.38 eV is the correction for the cell's size, mostly for the ions' polarisation beyond it. The motion and its forces are only those within the cell. By the forces that set off that motion, the phonons' mean energy is 73 meV, and so the Huang–Rhys factor is 11. That makes the band 0.58 eV wide at half its height in the cold, and 0.61 eV at 300 K. The two states' parabolas cross 2.8 eV up, which is the classical barrier to capture without light. Any error in HSE06's gap passes into these energies.", "At a charge of −1 the extra electrons spread widely from each of the search's usual starting structures that settled in PBEsol, whose conduction band lies too low. So four distorted starting structures were relaxed again at a k-point where that band lies 0.14 eV higher. None gave a settled structure with those electrons localised in the gap. A DX centre isn't ruled out.", "An electron traps itself beside it by 0.57 eV, and in the perfect crystal by 0.52 eV, so the defect hardly binds it, and the energy and levels at a charge of 0 aren't counted.", "These numbers aren't settled, and are only for information. With the Fermi level at the valence-band top, the formation energy came out at −0.07 eV at a charge of 0. A localised carrier's energy is from an orbital of the distorted cell without it, and moves with its band edge from r²SCAN to HSE06. Counted from the valence-band top, the runs put the level (+1/0) at 3.82 eV.", "O₂ is taken as no richer than at 1000 K and 1 bar, and all else is at 0 K. With the Fermi level less than 3.90 eV above the valence-band top its energy is below zero, so it would form until it had pushed the Fermi level back.", "The remaining notes are on the crystal's structure and ground state.", "Learned potentials relaxed some other structures of this formula and put them higher, and DFT didn't calculate them, so one may still be lower."], "on_the_method": {"known_error": "Twenty donors' levels were 0.15 eV from measured ones on average, but the seven deeper than 0.1 eV were 0.4 off and the worst 1.4; formation energies were 0.5 eV off for Schottky and Frenkel pairs, nearly all in halides, and a like calculation of neutral oxygen vacancies was 0.8 eV off."}}, "run_times": {"this_property": ["Our DFT code, r²SCAN single point (26 atoms, 48 k-points): 7 s on 4 vCPUs (Intel Xeon 6975P-C).", "Our DFT code, HSE06 single point with band energies (26 atoms, 32 k-points, bands at 1 k-point): 62 s on 16 vCPUs (AMD EPYC).", "Our DFT code, r²SCAN single point with band energies (26 atoms, 75 k-points, bands at 4 k-points): 15 s on 4 vCPUs (Intel Xeon 6975P-C).", "Our DFT code, r²SCAN DFPT Γ-point phonons, permittivity and Born charges with their ground state (26 atoms, 48 k-points, further k-points of its own for the field's response): 72 s on 16 vCPUs (AMD EPYC).", "pydefect, finite-size charge corrections, 17 runs: 2 s each on 4 vCPUs (Intel Xeon), summing to 34 s.", "Its runs, timed or not, include those on the perfect crystal, and any on an element, but not those behind its hull of competing phases."]}}